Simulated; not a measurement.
{"formula": "Lu2BiO2", "space_group": "I4/mmm", "property": "surface energy and work function", "of": {"face": "(0 0 1)", "terminations": ["Lu, with 2 O at 1.08 Å beneath it as cut", "Bi, with Lu at 2.23 Å beneath it as cut"]}, "method": {"name": "r²SCAN on a slab", "program": "dft", "known_error": "In our r²SCAN tests, work functions were 0.2 eV too low on average and up to 0.7 (37 faces of 16 crystals), and five elements' mean surface energies within 21% of measurement; compounds' are untested."}, "notes": ["The surface stress is rough: in our test on one face of a metal, it went from 0.8 to 1.9 N/m with the mesh and the thickness.", "The cut breaks 27.8 Lu–Bi (3.49 Å) bonds per nm², for the two new faces together.", "The slab's two sides differ, so its energy and stress are their means, and any pair of numbers is in the order of the terminations.", "The slab is bare and stoichiometric. A learned potential (PET-OMat) chose its cut and starting positions, from which r²SCAN relaxed it, with its middle held. A reconstruction may have been missed, and no other thickness was tried.", "The values leave out spin–orbit coupling."], "structure": {"cell": {"a": 3.791, "c": 13.222}, "sites": [["Lu", "4e", 0, 0, 0.3313], ["Bi", "2a", 0, 0, 0], ["O", "4d", 0, 0.5, 0.25]], "relaxed_in": "r²SCAN", "starting_structure": "a guess, made by putting other elements into another crystal's structure, and relaxing or resizing it with learned potentials", "slab": {"atoms": 20, "thickness_A": 13.2, "surface_cell": {"a": 5.36, "b": 5.36, "gamma": 90.0}}}, "values": {"mean_surface_energy_J_per_m2": 1.33, "work_function_eV": [4.12, 4.9], "mean_tensile_surface_stress_averaged_over_directions_N_per_m": -0.1, "outer_atoms_move_out_from_slab_middle_A": [{"Lu": -0.17}, {"Bi": 0.25}]}, "ground_state": {"method": "r²SCAN", "program": "dft", "energy_above_hull_meV_per_atom": 0, "magnetic_order": "none"}, "notes_on_the_results": {"notes": ["Relaxing doubles the face's cell.", "Another cut of this face gives 0.98 J/m²."]}, "run_times": {"this_property": ["The learned potential PET-OMat, first guess at the structure, which DFT may not use (5 atoms): 10 s on 4 vCPUs (AMD EPYC).", "The learned potential PET-OMat, screening and relaxations of candidate slabs, 3 runs (at most 112 atoms): from 27 s (1 face) to 2.7 min (12 faces) on 16 vCPUs, summing to 3.6 min.", "r²SCAN relaxation in a fixed cell, 5 runs (cell with vacuum): from 27 s (20 atoms, 50 k-points, 7 steps) to 92 s (40 atoms, 30 k-points, 6 steps) on 16 vCPUs (AMD EPYC), summing to 4.7 min.", "r²SCAN single point, 8 runs: from 16 s (10 atoms, 1,210 k-points) to 98 s (40 atoms, 64 k-points, cell with vacuum) on 16 vCPUs (AMD EPYC), summing to 6.4 min.", "r²SCAN single point, 2 runs (5 atoms): 70 s (2,415 k-points) and 84 s (2,160 k-points) on 4 vCPUs (AMD EPYC).", "Together these used 4.1 vCPU-hours.", "These runs were for 5 cuts of its faces together."]}}